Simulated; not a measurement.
{"subject": "A step of wet etching: the Si–O bond of Si(OSiH₃)F₂–OSiH₃, attacked in water by F⁻ with NH₄⁺, with 3 further water molecules", "context": "The cluster is a free molecule that stands for one site of SiO₂, with no lattice to hold it. The etchant is met in ammonium fluoride. Clusters and etchants are crossed systematically, so this needn't be a workable etch, and one step's rate isn't a film's etch rate.", "cluster_smiles": "F[Si:1](F)(O[SiH3])[O:2][SiH3]", "etchant_smiles": "[F-:3].[NH4+]", "numbered_atoms": "1 is the centre, 2 leaves it, and 3 or an atom like it attacks. Protons on N, O, S and halogens are free to move, so the names are of the starting forms.", "total_charge": 0, "method": {"search": "A learned potential (OrbMol-v2), with a correction for the solvent that we fitted to DFT, searched at random for the complexes, intermediates and saddles, with protons passing directly or by way of the other molecules. It kept only paths on which the named etchant breaks the named bond, though a water may bind the centre too, and which leave the cluster's other bonds whole. So an attack by another of the molecules, on another bond or on a capping group may be faster. Most of that search ran on a quicker network that we taught to copy the potential, which then refined the lowest. All structures are closed shells, so no path by way of radicals, or of the solid's own electrons and holes, was searched.", "structures_and_vibrations": "B3LYP-D4 in PySCF, in a C-PCM continuum of water with SMD's radii (but at least 2 Å for metals), then converged the lowest candidates, followed each saddle downhill to both its ends by relaxations in short steps, and gave the vibrations, by differences of its forces. Its basis is def2-SVP on H to F, and def2-TZVP on heavier atoms without the main groups' f functions, with diffuse functions on N, chalcogens and halogens. Every structure, vibration and energy here is from DFT or beyond. ", "energies": "Final energies are single points by PySCF, in the def2-TZVPD basis with density fitting, in SMD's continuum of water at 25 °C, with SMD18's radii for Br and I and at least 2 Å for each metal. Elements past Kr have def2's scalar-relativistic core potentials, and there is no other relativity, no spin–orbit coupling and no counterpoise correction. The second continuum is C-PCM, with 1.2 times the van der Waals radii (1.32 Å for H, and at least 2.4 Å for metals) and no surface tensions. The values in a vacuum are on the same structures. There most ions with two or more negative charges don't bind their last electrons, which only the basis holds in. CCSD(T) is a composite estimate of its basis limit in a vacuum, with ωB97M-V's solvation energy added: Hartree–Fock in quadruple zeta, MP2's correlation extrapolated from triple and quadruple zeta (both by PySCF), and Psi4's DLPNO-CCSD(T) less its local MP2 in triple zeta, with its normal cut-offs, but for a tight one on pairs and looser ones on triples. The bases are jun-cc-pV(n+d)Z for H, B to F and Al to Cl, cc-pwCVnZ for the d block, and aug-cc-pwCVnZ less its highest diffuse shell for the heavier p block, with core potentials from Cu on. The d block's outer cores and the heavier p block's d shells are correlated, and other cores are frozen. On 14 small reactions of ours, the local approximation was 0.014 eV (0.6% of their mean size) from canonical CCSD(T) on average, and at most 0.04 eV (3%), and bound every complex a little too weakly.", "charges_and_bond_orders": "Charges, Wiberg's bond orders (both in intrinsic atomic orbitals) and frontier levels are ωB97M-V's in SMD. Atoms are numbered by their lines in that point's own structure, and angles are in degrees.", "free_energies": "A free energy adds to each method's energy the zero-point and thermal terms of a rigid rotor and harmonic oscillator, with Grimme's free-rotor entropy for soft modes, at 1 mol/L. Each state is the lowest arrangement that was found for it, with no symmetry number or entropy of conformers, so values are for one bond. Changes of conformer and of hydrogen bonds, the moves of protons away from an intermediate's centre or within the reactants' and products' complexes, and a metal's uptake of water are all taken to be fast.", "barriers_and_rates": "The barrier is the largest rise in free energy along the path, from the separate reactants, their complex, or any intermediate that is reached before that rise's top. B3LYP-D4, with estimated thermal terms, judges which minima off the path are so reached. But where such a minimum seemed deep enough to raise the barrier, and its way in lay within about 30 kJ/mol of that top, ωB97M-V at 25 °C settles it for all methods. Every method's barrier is along the path that is lowest by ωB97M-V, which needn't be its own lowest. Rates are Eyring's, with no tunnelling or recrossing. The continuum is that of pure water at 25 °C at every temperature, which is a rough stand-in for a hot or concentrated bath, and its own entropy is counted in the energy. Bringing molecules together costs a gas's entropy here, so a barrier from the separate reactants probably grows too fast with temperature, by roughly 15 kJ/mol in 100 K, and these rates give no reliable activation energy."}, "known_errors": "These calculations missed their check against measurements, in every method. On 31 measured rates of molecules in water, ωB97M-V's barriers are 13 kJ/mol (17%) off on average, which is over a hundredfold in rate. It orders 49 of 53 clearly different pairs of molecules' rates rightly, but its differences are about as far off as the measured ones are large. Against 19 etch rates of Si, Ge and their compounds, each taken as one site's barrier, it's 27 kJ/mol (30%) off, and orders only 16 of 21 clear pairs rightly, so it doesn't predict selectivities. Its 22 activation energies are 30 kJ/mol (51%) too low on average. No molecule tested an oxidation, fluoride's attack on Si, or any bond of Si or Ge but Si–O, and nothing tested HfO₂, ZrO₂, a low-k film or any III–V compound but AlN. For Si–O bonds, ωB97M-V's barriers are 13 kJ/mol (19%) too high on average for four methylsiloxanes with H₃O⁺ and OH⁻, but 30 (30%) too low against six etch rates of silica. In our own tests, three new searches in place of the one, with an earlier and less thorough way of following them up, moved 102 barriers by 4 kJ/mol (6%) on average, 13 of them by over 10, and by at most 26. Converging and vibrating the structures again in a triple-zeta basis on every atom moved 21 smaller cases' barriers by 1.2 kJ/mol (1.4%) on average, and by at most 4. The forces leave out the grid's response. Adding it, on a finer grid, moved 34 structures' free energies by 0.3 kJ/mol on average (0.4% of a typical barrier), and by at most 3.", "separate_reactants": {"about": "The zero of every level is the cluster alone at 1 mol/L, and the etchant together with its waters at 1 mol/L, each in the continuum. That leaves out the coming together of F⁻ and NH₄⁺ from a dilute bath, whose free energy is −6 kJ/mol by ωB97M-V at 1 mol/L, from three waters round each. The etchant's waters are arranged as in a further search, for forms with fewer hydrogen bonds, whose softer vibrations lower the free energy. ", "cluster": {"centre": "Si2", "centre's_charge": 2.09, "centre's_neighbours": [{"atoms": "Si2–O6", "group": "O(Si), which leaves", "length_ang": 1.59, "bond_order": 0.78, "charge": -1.02, "hydrogen_bonds_accepted": 0}, {"atoms": "Si2–F1", "group": "F", "length_ang": 1.597, "bond_order": 0.64, "charge": -0.58, "hydrogen_bonds_accepted": 0, "angle_from_the_leaving_atom": 109}, {"atoms": "Si2–F3", "group": "F", "length_ang": 1.596, "bond_order": 0.64, "charge": -0.58, "hydrogen_bonds_accepted": 0, "angle_from_the_leaving_atom": 109}, {"atoms": "Si2–O4", "group": "O(Si)", "length_ang": 1.589, "bond_order": 0.78, "charge": -1.02, "hydrogen_bonds_accepted": 0, "angle_from_the_leaving_atom": 115}], "highest_filled_eV": -11.351, "lowest_empty_eV": 0.655, "imaginary_modes_counted_as_real_per_cm": ["36i"]}, "etchant_with_its_waters": {"molecules": "F⁻ + NH₄⁺ + 3 H₂O", "highest_filled_eV": -11.274, "imaginary_modes_counted_as_real_per_cm": ["50i", "33i", "23i", "15i"]}}, "mechanism": "associative: the centre takes a new group, and the bond breaks afterwards", "lowest_path_found": [{"point": "the reactants' complex", "molecules": "Si₃H₆O₂F₂ + F⁻ + NH₄⁺ + 3 H₂O", "free_energy_at_25_C_kJ_per_mol": {"ωB97M-V": 27.3, "PBE0-D3(BJ)": 32.6, "r²SCAN-D4": 24.3, "LC-ωPBE-D3(BJ)": 33.9, "ωB97M-V in C-PCM": 30.1}, "energy_without_thermal_terms_by_ωB97M-V_kJ_per_mol": -52.5, "centre": "Si2", "centre's_charge": 2.05, "centre's_neighbours": [{"atoms": "Si2–O6", "group": "O(Si), which leaves", "length_ang": 1.599, "bond_order": 0.77, "charge": -1.01, "hydrogen_bonds_accepted": 0}, {"atoms": "Si2–F1", "group": "F", "length_ang": 1.609, "bond_order": 0.62, "charge": -0.59, "hydrogen_bonds_accepted": 0, "angle_from_the_leaving_atom": 105}, {"atoms": "Si2–F3", "group": "F", "length_ang": 1.598, "bond_order": 0.64, "charge": -0.57, "hydrogen_bonds_accepted": 0, "angle_from_the_leaving_atom": 113}, {"atoms": "Si2–O4", "group": "O(Si)", "length_ang": 1.598, "bond_order": 0.77, "charge": -1.01, "hydrogen_bonds_accepted": 0, "angle_from_the_leaving_atom": 118}]}, {"point": "saddle 1", "what": "Between the two ends of its descents, Si2–F8 forms.", "unstable_mode_per_cm": "167i", "that_mode_mostly_changes": ["Si2–F8"], "free_energy_at_25_C_kJ_per_mol": {"ωB97M-V": 23.7, "PBE0-D3(BJ)": 31.5, "r²SCAN-D4": 22.7, "LC-ωPBE-D3(BJ)": 31.7, "ωB97M-V in C-PCM": 27.2}, "energy_without_thermal_terms_by_ωB97M-V_kJ_per_mol": -56.5, "note": "By ωB97M-V, with the thermal terms, it lies under a neighbouring minimum, and so is no barrier from that side.", "centre": "Si2", "centre's_charge": 2.02, "centre's_neighbours": [{"atoms": "Si2–O6", "group": "O(Si), which leaves", "length_ang": 1.611, "bond_order": 0.75, "charge": -1.01, "hydrogen_bonds_accepted": 0}, {"atoms": "Si2–F1", "group": "F", "length_ang": 1.606, "bond_order": 0.63, "charge": -0.58, "hydrogen_bonds_accepted": 0, "angle_from_the_leaving_atom": 116}, {"atoms": "Si2–F3", "group": "F", "length_ang": 1.629, "bond_order": 0.59, "charge": -0.61, "hydrogen_bonds_accepted": 0, "angle_from_the_leaving_atom": 101}, {"atoms": "Si2–O4", "group": "O(Si)", "length_ang": 1.61, "bond_order": 0.75, "charge": -1.01, "hydrogen_bonds_accepted": 0, "angle_from_the_leaving_atom": 120}, {"atoms": "Si2–F8", "group": "F", "length_ang": 2.297, "bond_order": 0.17, "charge": -0.63, "hydrogen_bonds_accepted": 3, "angle_from_the_leaving_atom": 82}], "other_imaginary_modes_counted_as_real_per_cm": ["5i"]}, {"point": "intermediate 1", "what": "an adduct", "molecules": "Si₃H₆O₂F₃⁻ + NH₄⁺ + 3 H₂O", "free_energy_at_25_C_kJ_per_mol": {"ωB97M-V": 3.7, "PBE0-D3(BJ)": 10.1, "r²SCAN-D4": 3.6, "LC-ωPBE-D3(BJ)": 12.7, "ωB97M-V in C-PCM": -1.6}, "energy_without_thermal_terms_by_ωB97M-V_kJ_per_mol": -85.6, "centre": "Si2", "centre's_charge": 1.99, "centre's_neighbours": [{"atoms": "Si2–O6", "group": "O(Si), which leaves", "length_ang": 1.67, "bond_order": 0.66, "charge": -1.01, "hydrogen_bonds_accepted": 1}, {"atoms": "Si2–F1", "group": "F", "length_ang": 1.639, "bond_order": 0.6, "charge": -0.6, "hydrogen_bonds_accepted": 0, "angle_from_the_leaving_atom": 120}, {"atoms": "Si2–F3", "group": "F", "length_ang": 1.688, "bond_order": 0.51, "charge": -0.64, "hydrogen_bonds_accepted": 0, "angle_from_the_leaving_atom": 91}, {"atoms": "Si2–O4", "group": "O(Si)", "length_ang": 1.667, "bond_order": 0.66, "charge": -1.01, "hydrogen_bonds_accepted": 1, "angle_from_the_leaving_atom": 120}, {"atoms": "Si2–F8", "group": "F", "length_ang": 1.724, "bond_order": 0.48, "charge": -0.63, "hydrogen_bonds_accepted": 0, "angle_from_the_leaving_atom": 91}]}, {"point": "saddle 2", "what": "Between the two ends of its descents, Si2–O10 forms.", "unstable_mode_per_cm": "74i", "that_mode_mostly_changes": ["Si2–O10"], "free_energy_at_25_C_kJ_per_mol": {"ωB97M-V": 28.7, "PBE0-D3(BJ)": 41.3, "r²SCAN-D4": 28.5, "LC-ωPBE-D3(BJ)": 41.9, "ωB97M-V in C-PCM": 26.4}, "energy_without_thermal_terms_by_ωB97M-V_kJ_per_mol": -62.3, "centre": "Si2", "centre's_charge": 1.96, "centre's_neighbours": [{"atoms": "Si2–O6", "group": "O(Si), which leaves", "length_ang": 1.7, "bond_order": 0.62, "charge": -1.0, "hydrogen_bonds_accepted": 1}, {"atoms": "Si2–F1", "group": "F", "length_ang": 1.699, "bond_order": 0.51, "charge": -0.62, "hydrogen_bonds_accepted": 0, "angle_from_the_leaving_atom": 90}, {"atoms": "Si2–F3", "group": "F", "length_ang": 1.666, "bond_order": 0.56, "charge": -0.61, "hydrogen_bonds_accepted": 0, "angle_from_the_leaving_atom": 151}, {"atoms": "Si2–O4", "group": "O(Si)", "length_ang": 1.662, "bond_order": 0.66, "charge": -1.03, "hydrogen_bonds_accepted": 0, "angle_from_the_leaving_atom": 106}, {"atoms": "Si2–F8", "group": "F", "length_ang": 1.698, "bond_order": 0.5, "charge": -0.61, "hydrogen_bonds_accepted": 1, "angle_from_the_leaving_atom": 88}, {"atoms": "Si2–O10", "group": "OH₂", "length_ang": 2.685, "bond_order": 0.1, "charge": -0.78, "hydrogen_bonds_accepted": 0, "angle_from_the_leaving_atom": 78}]}, {"point": "intermediate 2", "what": "an adduct", "molecules": "Si₃H₈O₃F₃⁻ + NH₄⁺ + 2 H₂O", "free_energy_at_25_C_kJ_per_mol": {"ωB97M-V": 16.9, "PBE0-D3(BJ)": 29.6, "r²SCAN-D4": 13.6, "LC-ωPBE-D3(BJ)": 26.7, "ωB97M-V in C-PCM": 13.5}, "energy_without_thermal_terms_by_ωB97M-V_kJ_per_mol": -83.4, "centre": "Si2", "centre's_charge": 1.92, "centre's_neighbours": [{"atoms": "Si2–O6", "group": "O(Si), which leaves", "length_ang": 1.745, "bond_order": 0.54, "charge": -1.01, "hydrogen_bonds_accepted": 1}, {"atoms": "Si2–F1", "group": "F", "length_ang": 1.706, "bond_order": 0.49, "charge": -0.62, "hydrogen_bonds_accepted": 0, "angle_from_the_leaving_atom": 90}, {"atoms": "Si2–F3", "group": "F", "length_ang": 1.697, "bond_order": 0.52, "charge": -0.64, "hydrogen_bonds_accepted": 0, "angle_from_the_leaving_atom": 170}, {"atoms": "Si2–O4", "group": "O(Si)", "length_ang": 1.732, "bond_order": 0.56, "charge": -1.01, "hydrogen_bonds_accepted": 1, "angle_from_the_leaving_atom": 95}, {"atoms": "Si2–F8", "group": "F", "length_ang": 1.692, "bond_order": 0.51, "charge": -0.65, "hydrogen_bonds_accepted": 0, "angle_from_the_leaving_atom": 90}, {"atoms": "Si2–O10", "group": "OH₂", "length_ang": 1.964, "bond_order": 0.36, "charge": -0.69, "hydrogen_bonds_accepted": 0, "angle_from_the_leaving_atom": 85}]}, {"point": "saddle 3", "what": "Between the two ends of its descents, H21 moves from O12 to O11, H22 moves from O11 to O10 and H25 moves from O10 to O4.", "unstable_mode_per_cm": "634i", "that_mode_mostly_changes": ["O11–H22", "O10–H22"], "free_energy_at_25_C_kJ_per_mol": {"ωB97M-V": 54.8, "PBE0-D3(BJ)": 58.3, "r²SCAN-D4": 39.1, "LC-ωPBE-D3(BJ)": 56.0, "ωB97M-V in C-PCM": 57.5}, "energy_without_thermal_terms_by_ωB97M-V_kJ_per_mol": -32.6, "centre": "Si2", "centre's_charge": 1.91, "centre's_neighbours": [{"atoms": "Si2–O6", "group": "O(Si), which leaves", "length_ang": 1.766, "bond_order": 0.52, "charge": -1.01, "hydrogen_bonds_accepted": 1}, {"atoms": "Si2–F1", "group": "F", "length_ang": 1.722, "bond_order": 0.49, "charge": -0.66, "hydrogen_bonds_accepted": 0, "angle_from_the_leaving_atom": 90}, {"atoms": "Si2–F3", "group": "F", "length_ang": 1.714, "bond_order": 0.5, "charge": -0.65, "hydrogen_bonds_accepted": 0, "angle_from_the_leaving_atom": 178}, {"atoms": "Si2–O4", "group": "O(Si)", "length_ang": 1.813, "bond_order": 0.48, "charge": -0.98, "hydrogen_bonds_accepted": 1, "angle_from_the_leaving_atom": 91}, {"atoms": "Si2–F8", "group": "F", "length_ang": 1.726, "bond_order": 0.48, "charge": -0.63, "hydrogen_bonds_accepted": 0, "angle_from_the_leaving_atom": 92}, {"atoms": "Si2–O12", "group": "OH", "length_ang": 1.773, "bond_order": 0.53, "charge": -0.86, "hydrogen_bonds_accepted": 1, "angle_from_the_leaving_atom": 88}], "other_changing_bonds": [{"atoms": "O4–H25", "length_ang": 1.497, "bond_order": 0.2}, {"atoms": "O10–H22", "length_ang": 1.176, "bond_order": 0.45}, {"atoms": "O10–H25", "length_ang": 1.041, "bond_order": 0.63}, {"atoms": "O11–H21", "length_ang": 1.045, "bond_order": 0.62}, {"atoms": "O11–H22", "length_ang": 1.244, "bond_order": 0.39}, {"atoms": "O12–H21", "length_ang": 1.473, "bond_order": 0.22}]}, {"point": "intermediate 3", "what": "an adduct", "molecules": "Si₃H₈O₃F₃⁻ + NH₄⁺ + 2 H₂O", "free_energy_at_25_C_kJ_per_mol": {"ωB97M-V": 40.7, "PBE0-D3(BJ)": 50.6, "r²SCAN-D4": 38.0, "LC-ωPBE-D3(BJ)": 48.1, "ωB97M-V in C-PCM": 35.1}, "energy_without_thermal_terms_by_ωB97M-V_kJ_per_mol": -56.9, "note": "It's the same molecule as intermediate 4, but for its conformer and any protons away from the centre, with a like group named as the one that leaves. So no saddle need be crossed between them.", "centre": "Si2", "centre's_charge": 1.93, "centre's_neighbours": [{"atoms": "Si2–O6", "group": "O(Si), which leaves", "length_ang": 1.742, "bond_order": 0.55, "charge": -1.01, "hydrogen_bonds_accepted": 1}, {"atoms": "Si2–F1", "group": "F", "length_ang": 1.687, "bond_order": 0.53, "charge": -0.64, "hydrogen_bonds_accepted": 0, "angle_from_the_leaving_atom": 94}, {"atoms": "Si2–F3", "group": "F", "length_ang": 1.701, "bond_order": 0.51, "charge": -0.64, "hydrogen_bonds_accepted": 0, "angle_from_the_leaving_atom": 174}, {"atoms": "Si2–O4", "group": "OH(Si)", "length_ang": 1.989, "bond_order": 0.33, "charge": -0.84, "hydrogen_bonds_accepted": 0, "angle_from_the_leaving_atom": 88}, {"atoms": "Si2–F8", "group": "F", "length_ang": 1.713, "bond_order": 0.49, "charge": -0.62, "hydrogen_bonds_accepted": 0, "angle_from_the_leaving_atom": 91}, {"atoms": "Si2–O12", "group": "OH", "length_ang": 1.736, "bond_order": 0.58, "charge": -0.89, "hydrogen_bonds_accepted": 1, "angle_from_the_leaving_atom": 89}]}, {"point": "intermediate 4", "what": "an adduct", "molecules": "Si₃H₈O₃F₃⁻ + NH₄⁺ + 2 H₂O", "free_energy_at_25_C_kJ_per_mol": {"ωB97M-V": 40.9, "PBE0-D3(BJ)": 51.7, "r²SCAN-D4": 37.8, "LC-ωPBE-D3(BJ)": 49.3, "ωB97M-V in C-PCM": 34.3}, "energy_without_thermal_terms_by_ωB97M-V_kJ_per_mol": -57.4, "note": "It's the same molecule as intermediate 3, but for its conformer and any protons away from the centre, with a like group named as the one that leaves. So no saddle need be crossed between them.", "centre": "Si2", "centre's_charge": 1.93, "centre's_neighbours": [{"atoms": "Si2–O6", "group": "OH(Si), which leaves", "length_ang": 1.979, "bond_order": 0.33, "charge": -0.84, "hydrogen_bonds_accepted": 0}, {"atoms": "Si2–F1", "group": "F", "length_ang": 1.708, "bond_order": 0.5, "charge": -0.63, "hydrogen_bonds_accepted": 0, "angle_from_the_leaving_atom": 85}, {"atoms": "Si2–F3", "group": "F", "length_ang": 1.71, "bond_order": 0.5, "charge": -0.63, "hydrogen_bonds_accepted": 0, "angle_from_the_leaving_atom": 84}, {"atoms": "Si2–O4", "group": "O(Si)", "length_ang": 1.736, "bond_order": 0.55, "charge": -1.01, "hydrogen_bonds_accepted": 1, "angle_from_the_leaving_atom": 88}, {"atoms": "Si2–F8", "group": "F", "length_ang": 1.687, "bond_order": 0.53, "charge": -0.64, "hydrogen_bonds_accepted": 0, "angle_from_the_leaving_atom": 175}, {"atoms": "Si2–O10", "group": "OH", "length_ang": 1.74, "bond_order": 0.58, "charge": -0.89, "hydrogen_bonds_accepted": 1, "angle_from_the_leaving_atom": 89}]}, {"point": "saddle 4", "what": "Between the two ends of its descents, Si2–O6 breaks.", "unstable_mode_per_cm": "68i", "that_mode_mostly_changes": ["Si2–O6"], "free_energy_at_25_C_kJ_per_mol": {"ωB97M-V": 37.4, "PBE0-D3(BJ)": 49.4, "r²SCAN-D4": 36.6, "LC-ωPBE-D3(BJ)": 50.9, "ωB97M-V in C-PCM": 34.4}, "energy_without_thermal_terms_by_ωB97M-V_kJ_per_mol": -52.4, "note": "By ωB97M-V, with the thermal terms, it lies under a neighbouring minimum, and so is no barrier from that side.", "centre": "Si2", "centre's_charge": 1.96, "centre's_neighbours": [{"atoms": "Si2–O6", "group": "OH(Si), which leaves", "length_ang": 2.487, "bond_order": 0.14, "charge": -0.88, "hydrogen_bonds_accepted": 0}, {"atoms": "Si2–F1", "group": "F", "length_ang": 1.673, "bond_order": 0.55, "charge": -0.61, "hydrogen_bonds_accepted": 0, "angle_from_the_leaving_atom": 76}, {"atoms": "Si2–F3", "group": "F", "length_ang": 1.682, "bond_order": 0.53, "charge": -0.64, "hydrogen_bonds_accepted": 0, "angle_from_the_leaving_atom": 83}, {"atoms": "Si2–O4", "group": "O(Si)", "length_ang": 1.675, "bond_order": 0.64, "charge": -1.03, "hydrogen_bonds_accepted": 0, "angle_from_the_leaving_atom": 176}, {"atoms": "Si2–F8", "group": "F", "length_ang": 1.708, "bond_order": 0.49, "charge": -0.61, "hydrogen_bonds_accepted": 1, "angle_from_the_leaving_atom": 82}, {"atoms": "Si2–O10", "group": "OH", "length_ang": 1.71, "bond_order": 0.62, "charge": -0.88, "hydrogen_bonds_accepted": 1, "angle_from_the_leaving_atom": 80}]}, {"point": "the products' complex", "molecules": "Si₂H₄O₂F₃⁻ + SiH₄O + NH₄⁺ + 2 H₂O", "free_energy_at_25_C_kJ_per_mol": {"ωB97M-V": 10.9, "PBE0-D3(BJ)": 14.2, "r²SCAN-D4": 9.7, "LC-ωPBE-D3(BJ)": 17.8, "ωB97M-V in C-PCM": 8.6}, "energy_without_thermal_terms_by_ωB97M-V_kJ_per_mol": -81.7, "centre": "Si2", "centre's_charge": 2.0, "centre's_neighbours": [{"atoms": "Si2–O6", "group": "OH(Si), which leaves", "length_ang": 4.398, "bond_order": 0, "charge": -0.9, "hydrogen_bonds_accepted": 1}, {"atoms": "Si2–F1", "group": "F", "length_ang": 1.715, "bond_order": 0.49, "charge": -0.64, "hydrogen_bonds_accepted": 0}, {"atoms": "Si2–F3", "group": "F", "length_ang": 1.694, "bond_order": 0.5, "charge": -0.65, "hydrogen_bonds_accepted": 0}, {"atoms": "Si2–O4", "group": "O(Si)", "length_ang": 1.669, "bond_order": 0.66, "charge": -1.02, "hydrogen_bonds_accepted": 1}, {"atoms": "Si2–F8", "group": "F", "length_ang": 1.64, "bond_order": 0.6, "charge": -0.6, "hydrogen_bonds_accepted": 0}, {"atoms": "Si2–O10", "group": "OH", "length_ang": 1.676, "bond_order": 0.69, "charge": -0.88, "hydrogen_bonds_accepted": 1}]}], "barrier": {"at_25_C_kJ_per_mol": {"ωB97M-V": 54.8, "PBE0-D3(BJ)": 58.3, "r²SCAN-D4": 39.1, "LC-ωPBE-D3(BJ)": 56.0, "ωB97M-V in C-PCM": 59.1}, "range_over_the_methods_kJ_per_mol": 20.0, "that_range_as_percent_of_ωB97M-V's_barrier": 36, "by_ωB97M-V_it_runs": "from the separate reactants to saddle 3", "its_parts_by_ωB97M-V_kJ_per_mol": {"energy_in_a_vacuum": -0.4, "the_continuum": -32.2, "zero_point_energy": 8.9, "thermal_enthalpy": -13.6, "minus_T_times_entropy": 92.0}, "the_same_rise_by_the_structures'_B3LYP-D4_kJ_per_mol": 69.1}, "rates": [{"celsius": 25, "barrier_by_ωB97M-V_kJ_per_mol": 54.8, "log10_of_the_rate_per_second_with_1_mol_per_L_of_etchant_with_its_parts_together": {"ωB97M-V": 3.2, "PBE0-D3(BJ)": 2.6, "r²SCAN-D4": 5.9, "LC-ωPBE-D3(BJ)": 3.0, "ωB97M-V in C-PCM": 2.4}}, {"celsius": 80, "barrier_by_ωB97M-V_kJ_per_mol": 69.9, "log10_of_the_rate_per_second_with_1_mol_per_L_of_etchant_with_its_parts_together": {"ωB97M-V": 2.5, "PBE0-D3(BJ)": 2.0, "r²SCAN-D4": 4.8, "LC-ωPBE-D3(BJ)": 2.3, "ωB97M-V in C-PCM": 2.1}}], "another_path": {"mechanism": "associative: the centre takes a new group, and the bond breaks afterwards", "points": ["the reactants' complex", "saddle 1", "intermediate 1", "saddle 2", "intermediate 2", {"point": "saddle 5", "what": "Between the two ends of its descents, H23 moves from O11 to O6, H24 moves from O10 to O12 and H27 moves from O12 to O11.", "unstable_mode_per_cm": "572i", "that_mode_mostly_changes": ["O12–H27", "O11–H27"], "free_energy_at_25_C_kJ_per_mol": {"ωB97M-V": 58.0, "PBE0-D3(BJ)": 62.7, "r²SCAN-D4": 42.1, "LC-ωPBE-D3(BJ)": 60.4, "ωB97M-V in C-PCM": 58.2}, "energy_without_thermal_terms_by_ωB97M-V_kJ_per_mol": -33.0, "centre": "Si2", "centre's_charge": 1.9, "centre's_neighbours": [{"atoms": "Si2–O6", "group": "O(Si), which leaves", "length_ang": 1.811, "bond_order": 0.48, "charge": -0.98, "hydrogen_bonds_accepted": 1}, {"atoms": "Si2–F1", "group": "F", "length_ang": 1.721, "bond_order": 0.49, "charge": -0.64, "hydrogen_bonds_accepted": 0, "angle_from_the_leaving_atom": 89}, {"atoms": "Si2–F3", "group": "F", "length_ang": 1.719, "bond_order": 0.49, "charge": -0.64, "hydrogen_bonds_accepted": 0, "angle_from_the_leaving_atom": 89}, {"atoms": "Si2–O4", "group": "O(Si)", "length_ang": 1.761, "bond_order": 0.52, "charge": -1.01, "hydrogen_bonds_accepted": 1, "angle_from_the_leaving_atom": 90}, {"atoms": "Si2–F8", "group": "F", "length_ang": 1.719, "bond_order": 0.5, "charge": -0.66, "hydrogen_bonds_accepted": 0, "angle_from_the_leaving_atom": 178}, {"atoms": "Si2–O10", "group": "OH", "length_ang": 1.783, "bond_order": 0.53, "charge": -0.87, "hydrogen_bonds_accepted": 1, "angle_from_the_leaving_atom": 92}], "other_changing_bonds": [{"atoms": "O6–H23", "length_ang": 1.499, "bond_order": 0.2}, {"atoms": "O10–H24", "length_ang": 1.49, "bond_order": 0.21}, {"atoms": "O11–H23", "length_ang": 1.041, "bond_order": 0.63}, {"atoms": "O11–H27", "length_ang": 1.168, "bond_order": 0.46}, {"atoms": "O12–H24", "length_ang": 1.042, "bond_order": 0.63}, {"atoms": "O12–H27", "length_ang": 1.256, "bond_order": 0.38}]}, "intermediate 4", "saddle 4", "the products' complex"], "barrier_at_25_C_kJ_per_mol": {"ωB97M-V": 58.0, "PBE0-D3(BJ)": 62.7, "r²SCAN-D4": 42.1, "LC-ωPBE-D3(BJ)": 60.4, "ωB97M-V in C-PCM": 59.8}}, "net_reaction": {"about": "That bond's reaction with the neutral reagent, between separate molecules in the continuum with no explicit water, each at 1 mol/L but for water, which is pure. Against eight measured equilibria, ωB97M-V's net reactions are 28 kJ/mol (109%) too favourable for the four in which HF replaces a borate's OH, and 6 (47%) off on average for the rest. Against the NBS tables (Wagman et al., J. Phys. Chem. Ref. Data 11, Suppl. 2, 1982), ωB97M-V in SMD hydrates a lone HF 14 kJ/mol (43%) too weakly, and a water 4 kJ/mol (16%) too strongly, which by itself makes the side with HF too high.", "smiles": "F + F[Si](F)(O[SiH3])O[SiH3] >> F[Si](F)(F)O[SiH3] + O[SiH3]", "free_energy_at_25_C_kJ_per_mol": {"ωB97M-V": -13.7, "PBE0-D3(BJ)": -11.6, "r²SCAN-D4": -17.3, "LC-ωPBE-D3(BJ)": -9.1, "CCSD(T)": -13.4, "ωB97M-V in C-PCM": -10.6}, "energy_without_thermal_terms_by_ωB97M-V_kJ_per_mol": -11.5}, "other_saddles_or_held_points": {"about": "These are the structures' own B3LYP-D4 energies, with no thermal terms, above the reactants' complex. None is on the paths above.", "list": [{"between": ["intermediate 2", "an adduct"], "is_a_saddle": true, "energy_kJ_per_mol": 22.5, "changing_bonds_ang": ["O–H 1.51", "O–H 1.14", "O–H 1.04", "O–H 1.30"]}, {"between": ["the products' complex", "intermediate 2"], "is_a_saddle": true, "energy_kJ_per_mol": 34.2, "changing_bonds_ang": ["Si–O 1.92", "O–H 1.30", "O–H 1.14", "O–H 1.04", "O–H 1.52"]}, {"between": ["intermediate 4", "intermediate 3"], "is_a_saddle": true, "energy_kJ_per_mol": 37.4, "changing_bonds_ang": ["O–H 1.54", "O–H 1.54", "O–H 1.22", "O–H 1.03", "O–H 1.03", "O–H 1.20"]}]}, "starts_in_the_search": 9584, "series": ["Si–OSiH₃, with F or OSiH₃ on the centre, in which what changes is the number of OSiH₃ groups on the centre", "Si(OSiH₃)–OSiH₃, with OH or F on the centre, in which what changes is the number of F groups on the centre", "Si(OSiH₃)F₂–OSiH₃ with each etchant"], "structures_ang": {"the separate cluster": ["F 0.261 2.665 0.626", "Si -0.542 1.388 0.104", "F -1.991 1.951 -0.260", "O 0.155 0.840 -1.214", "Si 0.895 -0.224 -2.245", "O -0.681 0.331 1.283", "Si -0.407 -1.057 2.145", "H 0.279 -0.064 -3.579", "H 0.693 -1.600 -1.737", "H 2.336 0.105 -2.293", "H 0.588 -1.880 1.422", "H 0.105 -0.674 3.479", "H -1.691 -1.781 2.269"], "the reactants' complex": ["F 3.261 1.342 1.482", "Si 1.821 0.937 0.892", "F 1.993 -0.641 0.708", "O 0.778 1.328 2.039", "Si -0.782 1.768 2.397", "O 1.715 1.709 -0.505", "Si 0.751 2.269 -1.733", "F -0.519 0.073 -0.095", "N 0.529 -1.656 -1.810", "O 0.408 -3.886 -0.061", "O -2.908 0.777 -0.901", "O -0.809 -2.013 1.496", "H -1.621 0.574 2.618", "H -0.699 2.548 3.655", "H -1.336 2.619 1.325", "H -0.481 2.878 -1.193", "H 0.436 1.176 -2.676", "H 1.551 3.302 -2.432", "H 0.577 -2.557 -1.282", "H -0.035 -1.779 -2.657", "H 0.091 -0.927 -1.181", "H 1.473 -1.365 -2.080", "H 1.248 -4.130 0.356", "H -0.042 -3.287 0.590", "H -2.898 1.743 -0.957", "H -1.997 0.536 -0.591", "H -0.751 -1.201 0.928", "H -1.753 -2.138 1.671"], "saddle 1": ["F 1.767 0.432 1.187", "Si 0.801 1.687 0.922", "F 1.693 2.801 1.706", "O -0.559 1.747 1.782", "Si -2.177 1.398 1.729", "O 0.834 2.285 -0.574", "Si 0.149 2.163 -2.077", "F -0.327 -0.015 -0.132", "N 1.674 -1.447 -1.271", "O 2.021 -3.209 0.909", "O -0.412 -2.139 1.525", "O -2.397 -0.847 -1.598", "H -2.742 1.748 0.408", "H -2.809 2.236 2.775", "H -2.415 -0.027 2.038", "H 0.601 3.357 -2.828", "H 0.623 0.945 -2.769", "H -1.326 2.167 -1.982", "H 1.944 -2.145 -0.538", "H 2.468 -0.831 -1.474", "H 1.399 -1.931 -2.131", "H 0.871 -0.882 -0.902", "H 2.702 -2.921 1.536", "H 1.168 -2.857 1.270", "H -0.584 -1.821 2.423", "H -0.428 -1.331 0.959", "H -1.645 -0.512 -1.056", "H -2.894 -0.052 -1.839"], "intermediate 1": ["F -0.459 2.966 1.746", "Si -0.647 1.547 0.947", "F 1.031 1.375 0.894", "O -0.778 0.120 1.800", "Si -2.076 -0.711 2.410", "O -0.718 1.537 -0.721", "Si -2.002 1.629 -1.771", "F -2.352 1.783 1.037", "N 1.412 -1.621 1.047", "O 1.448 0.330 -1.990", "O 0.137 -2.057 -1.454", "O 3.562 -0.373 -0.357", "H -3.033 -1.077 1.340", "H -1.517 -1.949 3.005", "H -2.767 0.069 3.463", "H -1.420 1.508 -3.129", "H -2.957 0.520 -1.551", "H -2.697 2.932 -1.655", "H 0.923 -1.980 0.198", "H 2.290 -1.159 0.727", "H 1.622 -2.386 1.694", "H 0.791 -0.927 1.498", "H 0.776 0.875 -1.518", "H 1.528 0.719 -2.874", "H 0.425 -2.795 -2.012", "H 0.604 -1.265 -1.811", "H 2.897 -0.018 -0.992", "H 3.980 0.409 0.034"], "saddle 2": ["F -1.556 -0.110 2.018", "Si -0.033 0.021 1.277", "F 0.301 -1.510 1.844", "O 0.678 1.014 2.405", "Si 0.268 1.648 3.859", "O -0.701 1.053 0.103", "Si -2.195 1.749 0.021", "F 1.337 -0.133 0.285", "N 2.163 -2.222 -1.322", "O -1.131 -1.715 -0.452", "O 0.667 1.312 -2.285", "O 0.095 -1.247 -2.932", "H -0.885 2.576 3.738", "H 1.438 2.402 4.369", "H -0.080 0.583 4.834", "H -2.492 2.560 1.226", "H -2.161 2.650 -1.159", "H -3.272 0.752 -0.181", "H 3.123 -2.147 -1.675", "H -0.740 -2.554 -0.167", "H 1.478 -2.021 -2.085", "H 1.999 -1.518 -0.578", "H 0.240 1.261 -1.396", "H -0.793 -1.583 -1.364", "H 2.010 -3.165 -0.950", "H 0.197 2.020 -2.751", "H 0.275 -0.273 -2.855", "H -0.230 -1.404 -3.830"], "intermediate 2": ["F -1.971 -0.989 1.176", "Si -0.392 -1.094 0.538", "F -0.244 -2.622 1.261", "O 0.326 -0.226 1.853", "Si -0.187 0.100 3.373", "O -0.681 0.324 -0.438", "Si -1.978 1.327 -0.471", "F 1.111 -1.308 -0.208", "N 2.437 1.128 0.601", "O -1.163 -2.084 -0.972", "O 1.296 0.880 -2.131", "O 0.028 -1.404 -3.238", "H -1.304 1.080 3.393", "H 0.959 0.690 4.111", "H -0.630 -1.126 4.085", "H -2.245 1.956 0.847", "H -1.652 2.406 -1.440", "H -3.213 0.648 -0.937", "H 2.196 1.125 -0.409", "H -1.066 -3.045 -0.872", "H 3.314 0.616 0.741", "H 1.667 0.656 1.136", "H 1.112 1.719 -2.579", "H -0.741 -1.841 -1.855", "H 2.556 2.093 0.927", "H 0.520 0.725 -1.525", "H 0.535 -0.588 -3.027", "H -0.590 -1.146 -3.940"], "saddle 3": ["F -1.193 0.647 2.344", "Si -1.013 0.761 0.635", "F -2.670 1.185 0.510", "O -0.822 0.980 -1.155", "Si -1.015 2.374 -2.005", "O 0.675 0.267 0.787", "Si 2.062 1.103 0.568", "F -0.596 2.426 0.816", "N 0.616 -1.795 2.558", "O 0.403 -0.856 -2.405", "O 0.055 -2.577 -0.756", "O -1.435 -0.950 0.440", "H 0.119 3.319 -1.846", "H -2.271 3.087 -1.666", "H -1.073 1.990 -3.442", "H 2.137 1.739 -0.771", "H 2.268 2.157 1.596", "H 3.184 0.134 0.686", "H -0.321 -1.783 2.974", "H 0.761 -2.690 2.078", "H -0.604 -1.978 -0.209", "H 0.300 -1.766 -1.667", "H 1.340 -0.613 -2.491", "H 1.318 -1.692 3.299", "H -0.076 -0.080 -1.903", "H -2.378 -1.073 0.266", "H 0.687 -0.996 1.864", "H -0.459 -3.321 -1.109"], "intermediate 3": ["F -1.488 1.673 1.918", "Si -1.247 0.931 0.423", "F -2.914 0.924 0.089", "O -1.014 0.203 -1.414", "Si -1.429 0.981 -2.848", "O 0.485 0.871 0.601", "Si 1.678 1.774 -0.071", "F -1.135 2.438 -0.382", "N 1.318 -0.708 2.690", "O 0.645 -1.751 -1.706", "O 0.384 -2.677 0.824", "O -1.344 -0.698 1.015", "H -0.476 2.061 -3.177", "H -2.799 1.510 -2.723", "H -1.368 -0.062 -3.899", "H 2.962 1.194 0.402", "H 1.657 1.723 -1.553", "H 1.630 3.195 0.358", "H 2.299 -0.534 2.933", "H 1.211 -1.655 2.285", "H -0.351 -1.998 0.895", "H 0.667 -2.204 -0.824", "H 1.545 -1.423 -1.855", "H 0.989 -0.026 1.957", "H -0.352 -0.572 -1.495", "H -2.260 -1.003 1.068", "H 0.740 -0.627 3.533", "H -0.033 -3.542 0.956"], "intermediate 4": ["F 2.690 -0.753 -0.328", "Si 1.076 -0.857 -0.878", "F 1.633 -0.463 -2.447", "O 0.519 -1.001 0.759", "Si 1.367 -0.864 2.160", "O 1.042 1.107 -0.633", "Si 1.702 2.228 -1.699", "F 1.235 -2.514 -1.148", "N -2.028 -1.985 1.073", "O -0.575 -0.788 -1.423", "O -0.727 1.976 1.029", "O -2.574 0.483 -0.249", "H 2.049 0.446 2.290", "H 0.373 -0.986 3.259", "H 2.368 -1.948 2.329", "H 1.545 3.540 -1.027", "H 3.132 1.929 -1.902", "H 0.970 2.246 -2.983", "H -2.219 -2.830 0.526", "H -0.636 -0.766 -2.387", "H -1.023 -1.690 0.949", "H -2.614 -1.205 0.725", "H 0.367 1.456 0.050", "H -1.844 0.066 -0.797", "H -2.231 -2.168 2.061", "H -0.862 2.933 0.946", "H -1.528 1.555 0.622", "H -3.208 0.857 -0.878"], "saddle 4": ["F -1.824 0.687 1.884", "Si -0.219 0.320 1.584", "F 0.220 1.605 2.576", "O 0.017 -0.907 2.699", "Si 0.075 -2.539 2.613", "O -0.737 2.127 -0.044", "Si -2.310 2.602 -0.274", "F -0.760 -0.674 0.304", "N 2.217 -1.471 -0.935", "O 1.278 0.423 0.764", "O 0.649 1.674 -2.299", "O -0.227 -0.929 -2.334", "H -1.257 -3.119 2.298", "H 0.514 -3.052 3.934", "H 1.041 -2.997 1.579", "H -2.777 3.281 0.954", "H -2.358 3.559 -1.411", "H -3.203 1.462 -0.595", "H 3.112 -1.229 -1.372", "H 1.905 1.029 1.183", "H 1.475 -1.522 -1.656", "H 1.929 -0.729 -0.236", "H -0.188 1.991 -0.865", "H -0.633 -0.877 -1.444", "H 2.303 -2.379 -0.465", "H 0.323 2.210 -3.038", "H 0.335 0.757 -2.483", "H -0.899 -1.306 -2.920"], "the products' complex": ["F -2.667 0.801 1.427", "Si -1.866 -0.715 1.472", "F -1.125 -2.236 1.538", "O -0.400 0.023 1.777", "Si 0.056 1.598 1.999", "O 0.671 0.640 -1.855", "Si -0.409 1.813 -2.301", "F -2.806 -1.135 2.750", "N 1.640 -1.678 0.638", "O -2.344 -1.053 -0.098", "O 3.042 0.527 -0.492", "O -0.209 -1.871 -1.583", "H -0.608 2.181 3.189", "H -0.241 2.427 0.809", "H 1.522 1.576 2.218", "H -0.710 1.731 -3.754", "H -1.682 1.683 -1.549", "H 0.233 3.113 -2.003", "H 0.965 -1.231 1.283", "H -2.814 -0.325 -0.533", "H 2.124 -2.452 1.101", "H 2.317 -0.952 0.313", "H 0.360 -0.307 -1.825", "H -1.068 -1.694 -1.123", "H 1.106 -2.020 -0.180", "H 3.112 1.254 0.145", "H 2.218 0.711 -1.003", "H -0.417 -2.409 -2.361"], "saddle 5": ["F -1.828 -1.177 1.898", "Si -0.449 -0.978 0.889", "F 0.572 -1.452 2.189", "O 0.942 -0.741 -0.166", "Si 2.525 -0.597 0.225", "O -0.330 0.738 1.454", "Si -1.084 1.399 2.753", "F -0.560 -2.628 0.418", "N 0.208 -1.956 -2.488", "O -1.498 -0.510 -0.474", "O 0.603 2.307 -0.305", "O -0.713 1.296 -2.056", "H 3.119 -1.883 0.676", "H 2.770 0.425 1.272", "H 3.243 -0.180 -1.009", "H -0.837 0.649 4.009", "H -0.524 2.769 2.916", "H -2.551 1.540 2.563", "H 0.484 -2.944 -2.494", "H -2.425 -0.446 -0.211", "H -0.816 -1.890 -2.479", "H 0.572 -1.496 -3.329", "H 0.260 1.701 0.470", "H -1.111 0.547 -1.451", "H 0.567 -1.480 -1.613", "H 0.333 3.218 -0.103", "H -0.019 1.917 -1.212", "H -1.454 1.854 -2.343"]}, "run_times": ["search by a learned potential (OrbMol-v2) plus a model of solvation (28 atoms): 966 s on 32 vCPUs (AMD EPYC).", "convergence of saddles, with the descents to their ends, by B3LYP-D4 in C-PCM water, in PySCF, 9 runs (28 atoms): 313 to 1,113 s each on 8 vCPUs (AMD EPYC).", "relaxation of the lowest candidates by B3LYP-D4 in C-PCM water, in PySCF, 6 runs (28 atoms): 421 to 637 s each on 8 vCPUs (AMD EPYC, Intel Xeon).", "vibrations by B3LYP-D4 in C-PCM water, in PySCF, 11 runs (28 atoms): 417 to 801 s each on 32 vCPUs (AMD EPYC, Intel Xeon).", "def2-TZVPD single points in PySCF, in four functionals in SMD water, and in ωB97M-V also in C-PCM and a vacuum, 12 runs (28 atoms): 428 to 605 s each on 8 vCPUs (AMD EPYC).", "search by a learned potential (OrbMol-v2) plus a model of solvation, 2 runs (13 to 15 atoms): 125 to 397 s each on 16 vCPUs (AMD EPYC).", "relaxation of the lowest candidates by B3LYP-D4 in C-PCM water, in PySCF, 5 runs (2 to 15 atoms): 12 to 272 s each on 4 vCPUs (AMD EPYC).", "vibrations by B3LYP-D4 in C-PCM water, in PySCF (13 atoms): 110 s on 16 vCPUs (Intel Xeon).", "vibrations by B3LYP-D4 in C-PCM water, in PySCF, 4 runs (2 to 15 atoms): 7 to 250 s each on 4 vCPUs (AMD EPYC).", "search by a learned potential (OrbMol-v2) plus a model of solvation, 3 runs (2 to 9 atoms): 11 to 175 s each on 4 vCPUs (AMD EPYC).", "def2-TZVPD single points in PySCF, in four functionals in SMD water, and in ωB97M-V also in C-PCM and a vacuum, 5 runs (2 to 15 atoms): 11 to 161 s each on 4 vCPUs (AMD EPYC)."]}